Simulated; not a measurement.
{"material": "Pmmn Cu₃Sn(100) on P4₂/mnm TaO₂(100)", "family": "joints between two conductors", "design": {"substrate": "TaO2", "film": "Cu3Sn", "fit": 1}, "method": "One abrupt interface between two stoichiometric slabs in vacuum, at 0 K, with the film strained to the substrate. Indices are on the axes of each space group's standard setting. Each crystal was relaxed beforehand in r²SCAN+rVV10 in VASP. The learned potential PET-MAD ranked its faces and endings, and with D3 chose the arrangement, and but for magnetic metals and some other magnets set the film's thinning and inner displacements and each slab's far face, which DFT holds as they are. r²SCAN+rVV10 in our DFT code (PAW, 480 eV, dipole correction) relaxed up to 6 Å on each side of the interface, and the same atoms of each slab alone, for up to three pairs of endings. The values are those of the pair with the highest work of separation less the cost of its two cuts, which is the potential's less what the bare slabs gain in DFT.", "check_against_measurements": {"summary": "The works were compared with published values for 30 pairs. The 6 pairs of solid elements, whose values rest on estimated surface energies, were 0.27 J/m² off (root mean square), but the 24 of a metal on a carbide, nitride or boride, mostly measured as liquid drops and then raised by 28% (the median by which the solid metals' calculated surface energies exceed their liquids' measured surface tensions), were 1.3 J/m² too high on average, and their differences hardly beat predicting none (1.15 against 1.26 J/m²). The work functions of 41 faces, nearly all of elements, were 0.31 eV off, and 0.11 eV too low on average. Works between other compounds, and the distance, are unchecked. About a fifth of the library was added after this comparison: most of its magnets, ordered alloys and semimetals, every crystal of over 24 atoms, and those with Pr, Nd or a noble gas.", "properties": {"work of separation": {"bar": "missed, with an error in a change of 1.18 J/m², against a bar of 0.45 and 1.44 for predicting no change", "least_change_taken_as_resolved": "1.45 J/m²"}, "contact potential": {"bar": "missed, with an error in a change of 0.41 eV, against a bar of 0.30 and 0.82 for predicting no change", "least_change_taken_as_resolved": "0.45 eV"}}}, "warnings": ["Nothing tests how far the two crystals would react in time, or whether this interface could be grown. Other faces, endings or oxygen contents can give very different values."], "substrate": {"formula": "TaO2", "space_group": "P4_2/mnm", "lattice_lengths_A": [4.948, 4.948, 2.853], "face": "(100)", "cells_in_the_ending": 1, "outer_planes_before_relaxing": "O, Ta at 1.1 Å, O at 2.1 Å, O at 2.5 Å", "on_the_relaxed_bare_face": "each element's outermost atom lies at a depth of 0.0 Å for O and 1.3 Å for Ta", "bare_work_function_eV": 4.71}, "film": {"formula": "Cu3Sn", "space_group": "Pmmn", "lattice_lengths_A": [4.282, 5.459, 4.757], "face": "(100)", "cells_in_the_ending": 1, "outer_planes_before_relaxing": "Cu₃Sn, Cu₃Sn at 2.1 Å", "on_the_relaxed_bare_face": "each element's outermost atom lies at a depth of 0.0 Å for Sn and 0.3 Å for Cu", "note": "The lattice lengths are the unstrained crystal's, and the bare levels the strained film's.", "bare_work_function_eV": 4.68}, "fit": "1 cell of Cu₃Sn(100) on 2 of TaO₂(100), with [001] along [010], in 28.2 Å² and 54 atoms; the film is strained by +4.5% and +4.0% in the plane and −3.5% along its normal", "values": {"work_of_separation_J_per_m2": 0.96, "shortest_distance_across_A": 2.04, "contact_potential_eV": -0.04}, "standard_errors": {}, "definitions": {"work_of_separation_J_per_m2": "The energy to part the interface into two relaxed slabs, with the film still strained.", "shortest_distance_across_A": "The shortest distance between an atom of the substrate and one of the film.", "contact_potential_eV": "The film's work function less the substrate's, on the bare faces that join."}, "search": ["the learned potential PET-MAD, with D3's dispersion, relaxed 32 placings, and has a work of separation of 1.00 J/m² for this one", "TaO₂ ends, before relaxing and in one cell of its face, in O, Ta at 1.1 Å, O at 2.1 Å, O at 2.5 Å", "Cu₃Sn ends, before relaxing and in one cell of its face, in Cu₃Sn, Cu₃Sn at 2.1 Å"], "other_endings": [], "bonding": "shortest distance across 2.04 Å (Cu–O, the film's atom first); contacts within 1.17 times their covalent radii and 0.7 Å of both atoms' shortest: Cu–O 7.1 per nm² at 2.04 Å, Cu–Ta 3.5 per nm² at 2.54 Å, Sn–Ta 3.5 per nm² at 3.22 Å", "structure": {"cell_A": [[0.0, 4.948, 0.0], [-5.707, 0.0, 0.0], [0.0, 0.0, 38.4]], "symbols": "O Ta O O Ta O O Ta O O Ta O O Ta O O Ta O O Ta O O Ta O O Ta O O Ta O Cu Cu Cu Sn Cu Cu Cu Sn Cu Cu Cu Sn Cu Cu Cu Sn Cu Cu Cu Sn Cu Cu Cu Sn", "substrate_atoms": 30, "positions_from_the_learned_potential_A": [[-1.42, 0.39, 7.26], [-2.85, 4.9, 8.49], [-1.42, 3.62, 9.19], [-2.86, 1.28, 9.84], [-1.43, 2.45, 10.87], [-2.86, 3.62, 11.84], [-1.43, 1.1, 12.29], [-2.85, 0.0, 13.33], [-1.43, 3.79, 14.26], [-2.86, 1.35, 14.76], [-1.5, 2.5, 15.81], [-2.86, 3.72, 16.66], [-1.44, 1.13, 17.29], [-2.86, 0.07, 18.34], [-1.45, 3.73, 18.8], [-4.28, 0.39, 7.26], [-5.7, 4.9, 8.49], [-4.28, 3.62, 9.19], [-0.0, 1.28, 9.84], [-4.28, 2.45, 10.87], [-0.0, 3.62, 11.84], [-4.28, 1.1, 12.29], [0.0, 0.0, 13.33], [-4.28, 3.79, 14.26], [-0.0, 1.39, 14.8], [-4.22, 2.5, 15.81], [-0.0, 3.63, 16.62], [-4.27, 1.13, 17.3], [-0.0, 4.95, 18.25], [-4.26, 3.73, 18.8], [-0.01, 3.6, 30.78], [-4.13, 0.65, 30.84], [-1.62, 0.64, 30.84], [-2.87, 3.14, 31.14], [-2.87, 1.5, 28.83], [-4.21, 4.07, 28.85], [-1.53, 4.07, 28.85], [-0.02, 1.59, 28.93], [-0.02, 3.46, 26.85], [-4.25, 0.68, 26.83], [-1.49, 0.68, 26.83], [-2.87, 3.18, 26.76], [-2.87, 1.32, 24.76], [-4.39, 4.12, 24.76], [-1.35, 4.12, 24.76], [-0.01, 1.66, 24.81], [-0.01, 3.41, 22.66], [-4.31, 0.71, 22.76], [-1.43, 0.71, 22.76], [-2.87, 3.19, 22.74], [-2.87, 1.38, 20.74], [-4.31, 4.24, 20.73], [-1.42, 4.24, 20.74], [-0.02, 1.68, 20.6]], "relaxed_positions_A": [[-1.42, 0.39, 7.26], [-2.85, 4.9, 8.49], [-1.42, 3.62, 9.19], [-2.86, 1.28, 9.84], [-1.43, 2.45, 10.87], [-2.86, 3.62, 11.84], [-1.43, 1.1, 12.29], [-2.85, 0.0, 13.33], [-1.4, 3.74, 14.28], [-2.86, 1.19, 14.88], [-1.56, 2.5, 15.77], [-2.86, 3.62, 16.79], [-1.44, 1.21, 17.43], [-2.86, 0.39, 18.69], [-1.44, 4.06, 19.02], [-4.28, 0.39, 7.26], [-5.7, 4.9, 8.49], [-4.28, 3.62, 9.19], [-0.0, 1.28, 9.84], [-4.28, 2.45, 10.87], [-0.0, 3.62, 11.84], [-4.28, 1.1, 12.29], [0.0, 0.0, 13.33], [-4.31, 3.74, 14.28], [-0.0, 1.29, 14.87], [-4.15, 2.5, 15.77], [-0.0, 3.58, 16.66], [-4.27, 1.21, 17.43], [-0.0, 4.89, 18.02], [-4.27, 4.06, 19.02], [-0.0, 3.44, 31.08], [-4.11, 0.49, 31.13], [-1.6, 0.49, 31.13], [-2.86, 2.99, 31.44], [-2.86, 1.34, 29.12], [-4.2, 3.91, 29.14], [-1.51, 3.91, 29.15], [-0.0, 1.44, 29.22], [-0.0, 3.31, 27.15], [-4.24, 0.53, 27.12], [-1.48, 0.53, 27.12], [-2.86, 3.02, 27.05], [-2.86, 1.08, 25.03], [-4.42, 4.01, 25.06], [-1.29, 4.01, 25.06], [-0.0, 1.53, 25.11], [-0.0, 3.26, 22.94], [-4.36, 0.58, 23.0], [-1.36, 0.58, 23.0], [-2.86, 3.05, 23.14], [-2.86, 1.38, 21.03], [-4.2, 3.96, 21.05], [-1.51, 3.95, 21.05], [-0.0, 1.55, 20.8]], "largest_force_eV_per_A": 0.079}, "run_times": ["structure search with the learned potential PET-MAD and D3 (54 atoms): 136 s on 16 vCPUs (AMD EPYC).", "r²SCAN+rVV10 relaxation of a slab in our DFT code, 3 runs (24 to 54 atoms): 38 to 393 s each on 16 vCPUs (AMD EPYC).", "r²SCAN+rVV10 single point of a slab in our DFT code, 3 runs (24 to 54 atoms): 25 to 108 s each on 16 vCPUs (AMD EPYC)."]}